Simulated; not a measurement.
{"formula": "AgMgGaF6", "space_group": "P-31c", "property": "point defect", "of": {"defect": "Si on Ga's site"}, "method": {"name": "DD-RSH-CAM supercell at one k-point, with the atoms held where r²SCAN left them after a search in PBEsol, and corrected for its size", "program": "VASP 6.6.1, with our DFT code for the band gap and the permittivities, and pydefect 0.10.1 for the correction", "known_error": "Seventeen donors' levels were 0.19 eV from measured ones on average, but the six deeper than 0.1 eV were 0.4 off and the worst 1.7."}, "notes": ["Charges from +1 to −1 were calculated, in a supercell of 72 atoms whose images lie 10.3 Å apart. There, at one mean-value k-point, away from Γ, VASP relaxed ten defect structures with PBEsol, and then, with r²SCAN, the best at each charge that the defect held. A relaxation stops, often at its first step in the second functional, once it is predicted to gain under 4 meV more in the first or 8 meV in the second, and that gain is counted. One that runs out of steps may have up to 50 meV left. The size correction (after Kumagai and Oba) uses a static permittivity of 5.6.", "VASP then ran DD-RSH-CAM on four of the defect's structures and on the perfect cell, with the atoms held. Those are the states that were stable in r²SCAN or might become so, and the hybrid hasn't tested any other charge. The valence-band top is the perfect cell's highest level, moved by r²SCAN's step from its k-point to the true top, and the gap of 8.6 eV is DD-RSH-CAM's by our DFT code. DD-RSH-CAM's share of exact exchange falls from 100% at short range to 46% at long range, which is the inverse of the crystal's electronic permittivity, and is half way between at 0.3 Å.", "Only the nearest neighbours are listed, so longer bonds may be left out.", "In our tests on seven alkali halides, DD-RSH-CAM's gap was within 0.45 eV of the measured one in five, and 0.8 and 1.3 eV too wide in the two fluorides. So this gap may be too wide, and levels may lie nearer one edge or both than is given.", "The remaining notes are on the crystal's structure and ground state.", "r²SCAN puts Cu's and Ag's filled d levels too high, so such a compound's gap is typically 1 to 2 eV too narrow, and can close."], "caution": "Some of these results are doubtful; see the notes after them.", "structure": {"cell": {"a": 5.202, "c": 10.284}, "sites": [["Ag", "2b", 0, 0, 0], ["Mg", "2c", "1/3", "2/3", 0.25], ["Ga", "2d", "2/3", "1/3", 0.25], ["F", "12i", 0.0132, 0.3806, 0.6482]], "relaxed_in": "r²SCAN", "starting_structure": "a calculated one from the Alexandria database"}, "values": {"host_band_gap_eV": 8.63, "stable_charges": [1, -1], "further_charges_may_be_stable": true, "transition_levels": [{"charges": "+1/-1", "above_valence_band_eV": 7.74, "below_conduction_band_eV": 0.89}]}, "ground_state": {"method": "r²SCAN", "program": "our DFT code", "energy_above_hull_meV_per_atom": 28, "magnetic_order": "none"}, "notes_on_the_results": {"notes": ["As the Fermi level rises through the gap, the defect's charge goes from +1 to −1. (+1/−1) lies 7.74 eV above the valence-band top and 0.89 eV below the conduction-band bottom. It takes more than one electron at once (negative U), and there the charge 0 lies 0.65 eV higher by a hydrogen-like estimate.", "Counting from the valence-band top, the study from r²SCAN's energies, in HSE06's gap of 4.6 eV, has (+1/0) shallow, about 0.24 eV from the conduction-band bottom by a hydrogen-like model.", "At a charge of +1, it has 6 F at 1.71 Å, where Ga had 6 F at 1.90 Å. At a charge of −1, it has 5 F at 1.76 to 1.82 Å, where Ga had 6 F at 1.90 Å (of which 1 F is now 3.79 Å away), and one F atom has moved 2.3 Å away from the defect's site.", "At a charge of −1 the extra electrons spread widely from each of the search's usual starting structures that settled in PBEsol, whose conduction band lies too low. So three distorted starting structures were relaxed again at a k-point where that band lies 0.96 eV higher. The lowest structure that kept those electrons localised was relaxed in r²SCAN at the usual k-point, and kept them there too.", "A charge of 0 came out stable in r²SCAN, and here its energy is only an estimate, so the level that skips it may be false."]}, "run_times": {"this_property": ["Our DFT code, r²SCAN DFPT permittivity and Born charges with their ground state (18 atoms, 75 k-points, further k-points of its own for the field's response): 21 s on 16 vCPUs (AMD EPYC).", "Our DFT code, RPA@r²SCAN dielectric matrix at one q-point with its ground state (18 atoms, 4 k-points, 1,006 empty bands, 150 eV screening cutoff): 30 s on 16 vCPUs (Intel Xeon).", "Our DFT code, DD-RSH-CAM single point (18 atoms, 48 k-points): 64 s on 16 vCPUs (Intel Xeon).", "Our DFT code, DD-RSH-CAM's screened stand-in single point with band energies (18 atoms, 48 k-points, bands at 2 k-points): 41 s on 16 vCPUs (AMD EPYC).", "Our DFT code, r²SCAN single point, 2 runs (18 atoms): 8 s (48 k-points) and 14 s (196 k-points) on 4 vCPUs (AMD EPYC).", "Our DFT code, HSE06 single point with band energies (18 atoms, 48 k-points, bands at 2 k-points): 78 s on 16 vCPUs (Intel Xeon).", "Our DFT code, r²SCAN single point with band energies (18 atoms, 108 k-points, bands at 4 k-points): 12 s on 4 vCPUs (AMD EPYC).", "Our DFT code, r²SCAN DFPT Γ-point phonons, permittivity and Born charges with their ground state (18 atoms, 75 k-points, further k-points of its own for the field's response): 42 s on 16 vCPUs (AMD EPYC).", "pydefect, finite-size charge corrections, 12 runs: 2 to 3 s each on 4 vCPUs, summing to 27 s.", "Its runs, timed or not, include those on the perfect crystal, and the semilocal search for the defect's structures."]}}